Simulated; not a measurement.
{"formula": "Sc6Ga2C", "space_group": "Fm-3m", "property": "magnetic moments under pressure", "method": {"name": "r²SCAN, from cells of slightly less and more volume with the shape and atoms relaxed, at 0 K", "program": "dft", "known_error": "In our tests of r²SCAN on three strongly magnetic metals, the net moment's fall with pressure was within 12% of the measured one in two of them, but three times too small in YFe₂, and in 29 crystals whose d ln m/d ln V was 1 or more, another meta-GGA found no magnetic order in half, and typically differed by a factor of two in the rest."}, "caution": "The crystal's structure or ground state is in some doubt; see the notes after the results.", "values": {"log_moment_slope_with_log_volume": 2.43, "hydrostatic_bulk_modulus_GPa": 79.7}, "structure": {"cell": {"a": 8.867}, "sites": [["Sc", "24e", 0.247, 0, 0], ["Ga", "8c", 0.25, 0.25, 0.25], ["C", "4a", 0, 0, 0]], "relaxed_in": "r²SCAN", "starting_structure": "a calculated one from the Alexandria database"}, "ground_state": {"method": "r²SCAN", "program": "dft", "energy_above_hull_meV_per_atom": 33, "magnetic_order": "ferromagnetic", "kind_of_order_is_decided_in_this_method": false}, "notes_on_the_results": {"notes": ["With 2% less and more volume (steps of 0.02 in ln V), and the shape and atoms relaxed, in the same magnetic order, the pressure changes by +1.65 and −1.53 GPa, which is a bulk modulus of 79.7 GPa.", "The integral of the spin density's size, which is 0.15 μB per atom, changes by −5.00% when squeezed and by +4.73% when stretched, so d ln m/d ln V is 2.43. The net moment changes by −0.055 and +0.051 μB per formula unit.", "The remaining notes are on the crystal's structure and ground state.", "The magnetic order is undecided, since the lowest states are too close to rank with confidence. DFT often gives a metal weak moments that the real one lacks, so this one's may not be real."]}, "run_times": {"this_property": ["r²SCAN relaxation in a fixed cell, 3 runs (9 atoms, 8×8×8 k-mesh, spin-polarised, 3 steps): 19 to 32 s each on 16 vCPUs (Intel Xeon), summing to 71 s."]}}